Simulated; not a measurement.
{"formula": "C22H36MnN6O12", "space_group": "P-1", "property": "effective masses", "method": {"name": "r²SCAN+rVV10 without spin–orbit coupling or phonons, as the bare bands' conductivity masses, averaged over each edge's carriers at 300 K", "program": "The DFT code and BoltzTraP2 26.3.1"}, "notes": ["A carrier's mass is the harmonic mean over directions.", "The distance to the next band is the least at one k-point, among the states within 0.1 eV of the edge.", "A density-of-states mass is that of one band with both spins which would hold as many carriers.", "The moments are held in their order, which a real crystal may have lost at 300 K. Another order, even of nearly the same energy, can halve or double a heavy mass.", "Values are capped at 50 mₑ. A heavier mass is only rough, and the interpolation's noise can make it far too light.", "Coordinates of k are in the reciprocal axes of the conventional cell.", "The remaining notes are on the crystal's structure and ground state.", "Without a U, the gap in r²SCAN+rVV10 of a compound with moments on an open d shell can be several times too narrow.", "r²SCAN+rVV10 can choose the wrong magnetic order, or give one to a crystal that really has none."], "caution": "Some of these results are doubtful; see the notes after them.", "structure": {"cell": {"a": 7.107, "b": 9.348, "c": 10.967, "alpha": 75.06, "beta": 84.69, "gamma": 68.15}, "sites": [["N", "2i", 0.1483, 0.7436, 0.0454], ["N", "2i", 0.3137, 0.486, 0.1025], ["N", "2i", 0.3805, 0.0186, 0.6282], ["H", "2i", 0.0135, 0.6468, 0.3359], ["H", "2i", 0.0636, 0.0955, 0.6286], ["H", "2i", 0.0996, 0.5657, 0.5609], ["H", "2i", 0.0721, 0.5941, 0.7751], ["H", "2i", 0.178, 0.1089, 0.4764], ["H", "2i", 0.2104, 0.7075, 0.4925], ["H", "2i", 0.1913, 0.9205, 0.5761], ["H", "2i", 0.1971, 0.4553, 0.364], ["H", "2i", 0.2778, 0.7629, 0.2536], ["H", "2i", 0.3183, 0.1025, 0.9334], ["H", "2i", 0.3231, 0.24, 0.6678], ["H", "2i", 0.3603, 0.5039, 0.5293], ["H", "2i", 0.4037, 0.9161, 0.9531], ["H", "2i", 0.4066, 0.3774, 0.1595], ["H", "2i", 0.3806, 0.1133, 0.2519], ["H", "2i", 0.4265, 0.2203, 0.5155], ["H", "2i", 0.466, 0.5698, 0.2831], ["H", "2i", 0.4184, 0.8773, 0.3477], ["Mn", "1a", 0, 0, 0], ["C", "2i", 0.0146, 0.7822, 0.8383], ["C", "2i", 0.1324, 0.6773, 0.9508], ["C", "2i", 0.172, 0.5785, 0.3631], ["C", "2i", 0.1922, 0.0374, 0.5735], ["C", "2i", 0.2128, 0.5897, 0.4933], ["C", "2i", 0.2356, 0.5147, 0.9859], ["C", "2i", 0.259, 0.6251, 0.1358], ["C", "2i", 0.2622, 0.3876, 0.9217], ["C", "2i", 0.3057, 0.638, 0.2603], ["C", "2i", 0.4295, 0.1591, 0.615], ["C", "2i", 0.4862, 0.8832, 0.7074], ["O", "2i", -0.0083, 0.7194, 0.7505], ["O", "2i", 0.0633, 0.0729, 0.1696], ["O", "2i", 0.1795, 0.4291, 0.8144], ["O", "2i", 0.2882, 0.0122, 0.9201], ["O", "2i", 0.3622, 0.2472, 0.9782], ["O", "2i", 0.4442, 0.7612, 0.733]], "relaxed_in": "r²SCAN+rVV10", "starting_structure": "a measured one from the Crystallography Open Database"}, "values": {"electron_mass_mₑ": 5.4, "electron_masses_by_direction_mₑ": {"normal to the bc plane": 2.8, "along b": 5.1, "normal to the ab plane": "over 50"}, "electron_density_of_states_mass_mₑ": 4.4, "effective_density_of_conduction_states_at_300_K_per_cm3": 2.3e+20, "conduction_bottom_at": "zone-boundary point k = (0, 0, 0.5)", "distance_to_the_next_conduction_band_of_its_spin_eV": 0.24, "distance_to_the_conduction_bottom_of_the_other_spin_eV": 0.02, "hole_mass_mₑ": 31, "hole_masses_by_direction_mₑ": {"along b": 11, "at 2° from the normal to the bc plane": "over 50", "normal to the ab plane": "over 50"}, "hole_density_of_states_mass_mₑ": 8.7, "effective_density_of_valence_states_at_300_K_per_cm3": 6.5e+20, "valence_top_at": "zone-boundary point k = (0.5, 0, 0)", "distance_to_the_next_valence_band_of_its_spin_eV": 0.46, "distance_to_the_valence_top_of_the_other_spin_eV": 1.68}, "ground_state": {"method": "r²SCAN+rVV10", "program": "dft", "energy_above_hull_meV_per_atom": 125, "magnetic_order": "ferromagnetic", "kind_of_order_is_decided_in_this_method": false}, "notes_on_the_results": {"notes": ["Electrons, whose edge lies at the zone-boundary point k = (0, 0, 0.5): 2.77 mₑ normal to the bc plane, 5.11 along b and 790 normal to the ab plane, with a harmonic mean of 5.37. Their density-of-states mass, that of one band with both spins which would hold as many carriers as all their valleys do, is 4.37 mₑ. At the edge's own wavevector, the next band of its spin lies 0.41 eV higher. Among the states within 0.1 eV of the edge, that vertical distance falls to about 0.24 eV. The other spin's edge lies about 0.02 eV higher.", "The valence band comes within 0.02 eV of its top at the zone-boundary point k = (0, 0, 0.5) too.", "Holes, whose edge lies at the zone-boundary point k = (0.5, 0, 0): 10.7 mₑ along b, 270 at 2° from the normal to the bc plane and 9800 normal to the ab plane, with a harmonic mean of 30.8. Their band comes within 0.02 eV of that edge at the zone-boundary point k = (0, 0, 0.5), where the gap counts as direct. Their density-of-states mass, that of one band with both spins which would hold as many carriers as all their valleys do, is 8.72 mₑ. At the edge's own wavevector, the next band of its spin lies 0.53 eV lower. Among the states within 0.1 eV of the edge, that vertical distance falls to about 0.46 eV. The other spin's edge lies about 1.68 eV lower.", "The gap of these bands, 1.66 eV, is well under HSE06's, 3.37, so their edges may be other states than the real ones, or have other shapes.", "The remaining notes are on the crystal's structure and ground state.", "Its volume ends 8% smaller than in the measured structure from which it began. The calculation leaves out thermal and zero-point expansion.", "The magnetic order is undecided, since the lowest states are too close to rank with confidence. The spins lie 7.1 Å or more apart and hardly couple, so they would be paramagnetic at all but the lowest temperatures."], "on_the_method": {"known_error": "We have no test on magnets or on crystals of molecules or on bands as narrow as its electrons' and holes', whose masses depend strongly on the functional, and whose real carriers often hop as small polarons."}}, "run_times": {"this_property": ["r²SCAN+rVV10 single point with band energies, 4 runs (77 atoms, 72 k-points, spin-polarised): from 49 s (bands at 50 k-points) to 4.8 min (bands at 320 k-points) on 16 vCPUs, summing to 13 min.", "BoltzTraP2, band interpolation and Boltzmann transport (77 atoms, 5 bands, 310 irreducible k-points): 2 s on 4 vCPUs (AMD EPYC).", "Together these used 3.4 vCPU-hours."]}}